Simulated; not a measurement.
{"formula": "La6ScIn5", "space_group": "P2/m", "property": "magnetic ground state among collinear orders", "method": {"name": "r²SCAN", "program": "dft", "known_error": "On metals with no moment on V to Ni or in an f shell in our tests, it told rightly whether a magnet has a net moment or is an antiferromagnet in 4 of 7, gave moments to 7 of 18 that have no magnetic order, and made weak magnets' moments several times too large. Its competing phases and elements may have used any of our builds. Put on one zero, their energies agreed within 0.13 meV per atom in nine of ten, but about one magnetic run in fifty ended in another state."}, "notes": ["The moments are spins alone, and a site's is that within a sphere whose radius is about 0.4 of its atom's shortest bond.", "A label such as La1 counts that element's sites, in the structure's order.", "r²SCAN can give a metal moments that are too large, or that the real one lacks, and can choose the wrong order."], "caution": "Some of these results are doubtful; see the notes after them.", "values": {"magnetic_order": "antiferromagnetic", "kind_of_order_is_decided_in_this_method": false, "net_moment_μB_per_formula_unit": 0.0, "site_moments_μB": {"La1": [0.09, -0.09], "La2": [0.16, -0.16], "Sc": [0.47, -0.47], "In1": [0.04, -0.04]}, "list_of_orders": [{"order": "the ground state's order (spins opposed in all of the La2–La2 pairs at 3.89 Å, all at 4.19 Å, none of the Sc–Sc pairs at 5.99 Å and none at 7.02 Å)", "energy_meV_per_magnetic_atom": -4.3}, {"order": "parallel spins", "energy_meV_per_magnetic_atom": 0}, {"order": "parallel spins (0.2 μB on only half of the La)", "energy_meV_per_magnetic_atom": 13.0}]}, "structure": {"cell": {"a": 5.989, "b": 7.02, "c": 8.793, "beta": 97.33}, "sites": [["La", "2i", 0, 0.2654, 0], ["La", "4o", 0.2964, 0.2529, 0.6554], ["Sc", "1d", 0.5, 0, 0], ["In", "1e", 0.5, 0.5, 0], ["In", "2m", 0.2127, 0, 0.3054], ["In", "2n", 0.2039, 0.5, 0.3215]], "relaxed_in": "r²SCAN", "starting_structure": "a calculated one from the Alexandria database"}, "ground_state": {"method": "r²SCAN", "program": "dft", "energy_above_hull_meV_per_atom": 66}, "notes_on_the_results": {"notes": ["By their coarse meshes of k-points, the list's energies can be several meV off.", "The magnetic order is undecided, since the lowest states are too close to rank with confidence. One of them has a net moment of 2.2 μB per formula unit, and the values are for another. Spins are parallel out to 7.02 Å, and opposed in all of the Sc–Sc pairs at 8.79 Å and in none at 9.23 Å. The spins form alternating (001) layers, 8.7 Å apart.", "This is the lowest state found from 20 collinear starts. The list's distances and energies, per Sc, are from rougher runs with fewer k-points, on the structure relaxed from parallel spins. With the full k-points, and relaxed only where that promised a gain, this state lies 1.9 meV per Sc below parallel spins. Relaxing this order promised next to no gain, so its structure is the one to which the parallel start relaxed. The list leaves out further states, from +22 up."]}}